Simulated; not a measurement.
{"formula": "Sr2NpO2N2", "space_group": "I4/mmm", "property": "magnetic ground state among collinear orders", "method": {"name": "r²SCAN", "program": "dft", "known_error": "On compounds of Ce, Yb and the actinides in our tests, it told rightly whether a magnet has a net moment or is an antiferromagnet in 29 of 41, and gave moments to 30 of 43 that have no magnetic order."}, "notes": ["The moments are spins alone, and a site's is that within a sphere whose radius is about 0.4 of its atom's shortest bond.", "The values with spin–orbit coupling rest on a further run, with no atom moved and the spins started along c. All the others leave it out. A small change in an actinide's spin doesn't show that the coupling matters little.", "A partly filled 5f shell has several states in r²SCAN, and a calculation can end in one that is up to 0.1 eV per atom above the lowest, with another gap and another ranking of the magnetic orders.", "The moments on neptunium are the spins alone, without the orbital moment, which opposes the spin and is usually as large or larger. The real moments on neptunium, and their order, may be quite different, or they may vanish.", "The fillings of the 5f orbitals in these states weren't compared, so some of the difference between them may not be a coupling of the spins.", "r²SCAN puts the filled 5f levels of neptunium too high and the empty ones too low, so the real gap may be much wider than r²SCAN's.", "With spin–orbit coupling a gap in r²SCAN is usually too narrow, so it needn't be nearer the real one than the gap without."], "caution": "Some of these results are doubtful; see the notes after them.", "structure": {"cell": {"a": 4.176, "c": 13.008}, "sites": [["Sr", "4e", 0, 0, 0.3533], ["Np", "2a", 0, 0, 0], ["O", "4e", 0, 0, 0.1669], ["N", "4c", 0, 0.5, 0]], "relaxed_in": "r²SCAN", "starting_structure": "a calculated one from the Alexandria database"}, "values": {"magnetic_order": "antiferromagnetic", "kind_of_order_is_decided_in_this_method": true, "net_moment_μB_per_formula_unit": 0.0, "site_moments_μB": {"Np": [1.17, -1.17]}, "with_spin_orbit": {"sizes_of_spin_moments_μB": {"Np": 1.09}}, "without_it_on_the_same_k_points": {"sizes_of_spin_moments_μB": {"Np": 1.17}}, "list_of_orders": [{"order": "the ground state's order (spins opposed in all of the Np–Np pairs at 4.18 Å and half at 7.14 Å)", "energy_meV_per_magnetic_atom": -52}, {"order": "spins opposed in half of the Np–Np pairs at 4.18 Å and half at 7.14 Å", "energy_meV_per_magnetic_atom": -25}, {"order": "parallel spins", "energy_meV_per_magnetic_atom": 0}, {"order": "spins opposed in none of the Np–Np pairs at 4.18 Å and all at 7.14 Å", "energy_meV_per_magnetic_atom": 0.0}]}, "ground_state": {"method": "r²SCAN", "program": "dft", "energy_above_hull_meV_per_atom": 2}, "notes_on_the_results": {"notes": ["By their coarse meshes of k-points, the list's energies can be several meV off.", "Spins are opposed in all of the Np–Np pairs at 4.18 Å and in none at 5.91 Å. The spins form alternating (110) layers, 3.0 Å apart. The pairs that N bridges at over 140° are Np–N–Np at 4.18 Å (180°), all opposed.", "This is the lowest state found from six collinear starts. The list's distances and energies, per Np, are from rougher runs with fewer k-points, on the structure relaxed from parallel spins. With the full k-points, and relaxed only where that promised a gain, this state lies 52 meV per Np below parallel spins. Relaxing this order promised next to no gain, so its structure is the one to which the parallel start relaxed. The list leaves out the state without moments, which lies at +622."]}}